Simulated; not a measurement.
{"formula": "MnVF5", "space_group": "Immm", "property": "refractive index and optical absorption", "method": {"name": "r²SCAN+U by independent particles, moved to HSE06's gap, without excitons, local fields, phonons or spin–orbit coupling", "program": "dft", "known_error": "We have no test on magnets, and in our tests on 54 other crystals with direct gaps over 1.2 eV, it missed the refractive index measured below the gap by 3% on average."}, "notes": ["The onsets share the error of HSE06's gap. In our tests on 44 magnetic insulators of 3d metals, HSE06 missed the measured gap, mostly an edge of absorption, by 0.7 eV on average, and was usually too wide.", "The remaining notes are on the crystal's structure and ground state.", "In our tests on five chlorides and bromides, the gap in r²SCAN with a U was up to 1.5 eV too narrow. We have tested no fluoride, whose gap may be several eV too narrow.", "r²SCAN+U can choose the wrong magnetic order, or give one to a crystal that really has none."], "caution": "Some of these results are doubtful; see the notes after them.", "structure": {"cell": {"a": 3.835, "b": 6.387, "c": 7.829}, "sites": [["Mn", "2a", 0, 0, 0], ["V", "2c", 0.5, 0.5, 0], ["F", "2d", 0.5, 0, 0.5], ["F", "4h", 0, 0.3038, 0.5], ["F", "4i", 0, 0, 0.2553]], "relaxed_in": "r²SCAN+U (U = 1.7 eV on Mn and 1 eV on V)", "starting_structure": "a calculated one from the Alexandria database"}, "values": {"refractive_index_at_long_wavelengths": 1.5, "electronic_permittivity": 2.26, "refractive_index_at_589_nm": 1.52, "refractive_index_at_589_nm_by_polarisation": {"along a": 1.5, "along b": 1.5, "along c": 1.55}, "birefringence_at_long_wavelengths": 0.046, "birefringence_at_589_nm": 0.051, "abbe_number": 54, "onset_of_direct_absorption_at_1_per_μm_eV": 4.88, "onset_above_band_gap_eV": 1.26, "onset_of_direct_absorption_at_10_per_μm_eV": 6.1, "direct_absorption_at_589_nm_per_μm": 0, "efficiency_of_an_ideal_solar_cell_0.5_μm_thick_by_direct_absorption_percent": 0.1}, "ground_state": {"method": "r²SCAN+U", "program": "dft", "energy_above_hull_meV_per_atom": 38, "magnetic_order": "antiferromagnetic"}, "notes_on_the_results": {"notes": ["Every transition is moved up by 1.88 eV, which makes the least direct gap 3.67 eV, as in HSE06. The band gap in HSE06 is 3.61 eV, and without phonons nothing is absorbed between the two.", "The transition across r²SCAN+U's least direct gap is forbidden or nearly so: its Kane energy 2|p|²/m is under 0.01 eV. No transition at that point up to 3.0 eV higher has a mean Kane energy of 1 eV.", "Direct absorption that is under 1 per μm, but can still matter in a thick piece, begins at the least direct gap of 3.67 eV.", "Some polarisation reaches 1 per μm at 4.85 eV, but from 5.07 to 5.52 eV none does, and only at 6.13 eV do they all. By axis, it is first reached at 4.85 eV along a, 5.98 eV along b and 5.52 eV along c. In between, the strongest absorption falls back to 0.01 per μm, at 5.22 eV.", "Up to 11 eV, the mean ε₂, smoothed by 0.1 eV, has peaks of 0.83 at 6.2 eV, 1.3 at 6.7 eV, 0.95 at 7.8 eV and 1.2 at 9.1 eV.", "The shift exceeds the gap that it corrects, so the strength of the absorption near the edge is uncertain. Where that absorption is strong, the index is uncertain too, even at long wavelengths. In a magnet one shift for all transitions is crude, and those within an ion's own shell, which colour many such crystals, are missing. Its magnetic order, with its orbitals, has less symmetry than the given structure, and so adds to any difference between polarisations. Domains, or warmth, would average that part out.", "A weaker band lies below the main absorption, and the onset at 1 per μm may be either's.", "The remaining notes are on the crystal's structure and ground state.", "Another structure of this formula, one built by analogy in space group C2/c, lies 32 meV per atom below the crystal."]}, "run_times": {"this_property": ["HSE06 single point with band energies (14 atoms, 45 k-points, bands at 5 k-points, spin-polarised): 32 s on 16 vCPUs (AMD EPYC).", "r²SCAN+U single point with independent-particle optics (14 atoms, 288 k-points, 72-point k-mesh for the optics, 125 bands, k·p interpolation between the k-points, spin-polarised): 43 s on 16 vCPUs (AMD EPYC).", "r²SCAN+U single point with independent-particle optics (14 atoms, 288 k-points, 1 k-point for the optics, 41 empty bands, spin-polarised): 37 s on 16 vCPUs (AMD EPYC).", "Together these used 30 vCPU-minutes."]}}